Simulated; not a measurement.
{"formula": "Sc5Mg3", "space_group": "P4/mmm", "property": "magnetic moments under pressure", "method": {"name": "r²SCAN, from cells of slightly less and more volume with the shape and atoms relaxed, at 0 K", "program": "dft", "known_error": "In our tests of r²SCAN on three strongly magnetic metals, the net moment's fall with pressure was within 12% of the measured one in two of them, but three times too small in YFe₂, and in 29 crystals whose d ln m/d ln V was 1 or more, another meta-GGA found no magnetic order in half, and typically differed by a factor of two in the rest."}, "notes": ["The remaining notes are on the crystal's structure and ground state.", "r²SCAN can give a metal moments that are too large, or that the real one lacks, and can choose the wrong order."], "caution": "The crystal's structure or ground state is in some doubt; see the notes after the results.", "values": {"log_moment_slope_with_log_volume": 0.13, "hydrostatic_bulk_modulus_GPa": 51.2}, "structure": {"cell": {"a": 3.296, "c": 17.644}, "sites": [["Sc", "1a", 0, 0, 0], ["Sc", "2g", 0, 0, 0.2494], ["Sc", "2h", 0.5, 0.5, 0.3744], ["Mg", "1b", 0, 0, 0.5], ["Mg", "2h", 0.5, 0.5, 0.1231]], "relaxed_in": "r²SCAN", "starting_structure": "a calculated one from the Alexandria database"}, "ground_state": {"method": "r²SCAN", "program": "dft", "energy_above_hull_meV_per_atom": 5, "magnetic_order": "antiferromagnetic", "kind_of_order_is_decided_in_this_method": false}, "notes_on_the_results": {"notes": ["With 2% less and more volume (steps of 0.02 in ln V), and the shape and atoms relaxed, in the same magnetic order, the pressure changes by +1.06 and −0.99 GPa, which is a bulk modulus of 51.2 GPa. Each 1% of volume changes a by 0.29% and c by 0.42%.", "The integral of the spin density's size, which is 0.31 μB per atom, changes by −0.25% when squeezed and by +0.27% when stretched, so d ln m/d ln V is 0.13.", "The remaining notes are on the crystal's structure and ground state.", "The magnetic order is undecided, since the lowest states are too close to rank with confidence."]}, "run_times": {"this_property": ["r²SCAN relaxation in a fixed cell, 7 runs (16 atoms, 242 k-points, spin-polarised): from 39 s (1 step) to 72 s (3 steps) on 16 vCPUs (AMD EPYC), summing to 6.7 min."]}}